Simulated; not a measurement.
{"formula": "SrCa3Si2", "space_group": "Pmc2_1", "property": "piezoelectric response", "method": {"name": "r²SCAN, from the Berry phases and stresses of strained cells, the Born charges and the vibrations at Γ, at 0 K", "program": "dft", "known_error": "In our tests of r²SCAN on three crystals like wurtzite, d₃₃ was 2 to 20% from the measured one, and a soft crystal's coefficients, or those whose electrons' and atoms' parts largely cancel, can be much further off."}, "notes": ["The coefficients are the independent ones of one domain, in Voigt's notation, with x along a and y in the plane of a and b. e is for a held strain, and d for a free crystal. Both change sign in the inverted crystal."], "structure": {"cell": {"a": 4.876, "b": 9.045, "c": 7.881}, "sites": [["Sr", "2a", 0, 0.0704, 0], ["Ca", "2a", 0, 0.3294, 0.3695], ["Ca", "2b", 0.5, 0.1801, 0.6691], ["Ca", "2b", 0.5, 0.4265, 0.043], ["Si", "2a", 0, 0.357, 0.7565], ["Si", "2b", 0.5, 0.1485, 0.28]], "relaxed_in": "r²SCAN", "starting_structure": "a calculated one from the Alexandria database"}, "values": {"largest_longitudinal_e_C_per_m2": 0.34, "largest_longitudinal_d_pC_per_N": 6.4, "largest_shear_d_pC_per_N": 11.0, "size_of_hydrostatic_d_pC_per_N": 1.4, "largest_longitudinal_g_mV_m_per_N": 27.0, "largest_thickness_coupling_k2_percent": 0.6, "largest_shear_thickness_coupling_k2_percent": 1.3, "largest_clamped_film_e31f_C_per_m2": 0.35, "largest_harvesting_figure_GPa": 0.53, "e_C_per_m2": {"e15": 0.31, "e24": -0.14, "e31": 0.07, "e32": -0.26, "e33": 0.27}, "d_pC_per_N": {"d15": 9.6, "d24": -6.0, "d31": 2.1, "d32": -6.6, "d33": 6.0}, "elastic_constants_GPa": {"C11": 73.7, "C12": 31.4, "C13": 20.3, "C22": 68.1, "C23": 21.0, "C33": 61.1, "C44": 22.6, "C55": 32.4, "C66": 23.4}}, "ground_state": {"method": "r²SCAN", "program": "dft", "energy_above_hull_meV_per_atom": 6, "magnetic_order": "none"}, "notes_on_the_results": {"notes": ["The longitudinal e is largest in size along (x, y, z) = (0.68, 0.00, 0.74), at +0.34 C/m². Of that, +0.01 comes from the electrons with the atoms held, and +0.33 from the atoms' shifts.", "A plate's most nearly longitudinal thickness vibration has a coupling k² of up to 0.6%, with the plate's normal along (x, y, z) = (0.64, 0.00, 0.77). Along it, the static permittivity with the cell held is 26.5, and the stiffness against stretching is 75 GPa. A shear thickness vibration's k² is up to 1.3%, with the normal along a. Its motion is along (x, y, z) = (0.00, 0.00, 1.00), with an e of 0.31 C/m² in size and a stiffness at zero field of 32.4 GPa. The static permittivity along that normal is 26.5.", "In a film that its substrate holds in the plane, the transverse coefficient e₃₁,f, which is the charge on its faces for a stretch in the plane, is up to 0.35 C/m² in size, with the film's normal along c. With that normal, e₃₁,f is −0.35 C/m² for a stretch along (x, y, z) = (0.00, 1.00, 0.00), against −0.02 for one across that. Of the −0.35, 0.00 comes from the electrons with the atoms held, and −0.35 from the atoms' shifts. The harvesting figure e₃₁,f²/ε is up to 0.53 GPa, with the normal along c, where the film's relative permittivity is 26.7.", "In size, the largest longitudinal d is 6.4 pC/N, along (x, y, z) = (0.57, 0.00, 0.82). The largest voltage coefficient g of a plate with electrodes on its faces, which is d over the free crystal's permittivity, both along its normal, is 27.0 mV m/N, along (x, y, z) = (0.57, 0.00, 0.82). The largest shear coefficient of any cut is 11.0 pC/N in size, with the field along (x, y, z) = (0.00, 0.53, 0.85), and the shear in a plane that contains the field. The hydrostatic coefficient, which is the polarisation that an equal pressure on all sides gives, is 1.4 pC/N in size. For a field along the polar axis, in whichever sense gives the larger result, the least of the three principal strain coefficients is −6.0 pC/N.", "The remaining notes are on the crystal's structure and ground state.", "At its size, the gap in r²SCAN is typically 20 to 40% too narrow, by our tests, and can be under half the real one."]}, "run_times": {"this_property": ["r²SCAN DFPT Γ-point phonons, permittivity and Born charges with their ground state (12 atoms, 120 k-points, further k-points of its own for the field's response): 2.4 min on 16 vCPUs (AMD EPYC).", "r²SCAN single point with Berry-phase polarisation, 7 runs (12 atoms, 300 k-points): 17 to 25 s each on 16 vCPUs (AMD EPYC), summing to 2.5 min.", "Together these used 79 vCPU-minutes."]}}